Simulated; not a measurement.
{"defect": "Ti in place of Al", "place": "2.3 Å from the electrode's outer plane at interface 1", "stack": "amorphous Al₂O₃ between Ru(0001) electrodes", "series": ["Ti in place of the oxide's cation, in a stack of amorphous Al₂O₃ between Ru(0001) electrodes, by its depth", "Impurities in place of the oxide's cation at interface 1, in a stack of amorphous Al₂O₃ between Ru(0001) electrodes, by the element", "Ti in place of the oxide's cation at the interface, for amorphous Al₂O₃ between electrodes, by the electrode"], "model": "The clean cell has 215 atoms and an area of 95 Å², with sides of 9.8 and 9.8 Å. It repeats the electrode and the oxide with no vacuum, so it's a shorted capacitor with two interfaces, whose outer planes of metal are 18.9 Å apart. The electrode is 5 atomic planes of hcp Ru(0001). It has r²SCAN's lattice. The oxide has its exact formula, with no further oxygen for the electrode. So thin a glass lies partly in layers along the electrodes. The learned potential PET-MAD melted the oxide and cooled it over 19 ps to its bulk's density, with springs that kept the electrode whole and the layers from mixing. r²SCAN took the lowest of 3 such stacks, tried 14 local disturbances on it (none of the last round lowered it by over 0.06 eV), and relaxed its atoms and period. It is one model, and a real interface has many structures. A barrier comes from a straight line through the oxide's inner potentials, extended towards the metal, though in a glass they can bend. ", "method": "Plane-wave PAW DFT, with waves that fade out about a cutoff of 510 eV and end at 561, a shifted 2×2×1 k-mesh and 0.2 eV of Gaussian smearing, extrapolated to none. The meta-GGA r²SCAN relaxed all the atoms. The screened hybrid HSE06, the meta-GGA LAK and the GGA PBEsol are single points on its structures. Each functional's last run had a search for lower electronic states, and a free spin unless a note says otherwise. A hybrid gives the oxide the widest gap of these, and is the least suited to the metal. The learned potential PET-MAD relaxed 11 starts at this site. r²SCAN relaxed 2 of the resulting forms. Before r²SCAN's lowest form was chosen, another learned potential relaxed 64 distortions of the best so far, and r²SCAN relaxed 2 of the new forms that it gave. The lattice is the clean stack's. Every formation energy includes r²SCAN's step to a 4×4×1 mesh, which is +0.01 eV. The oxide's band edges are its bulk's in the same functional, lined up by the potential at its inner atoms. A glass's lie in the tails of its bands. The cell is neutral, so any charge on the defect comes from the electrodes, whose Fermi level sets it. Every value is for this cell's 10.5 × 10¹³ defects per cm², with no correction to a lone defect. Inside the oxide that density favours smaller charges, lowers a positive defect's levels and raises a negative one's. No value has vibrations or temperature.", "known_errors": "Against 10 measured barriers for electrons, in stacks with stoichiometric interfaces, HSE06 was 1.34 eV off on average (42% of their size), mostly too low. That failed our check, as it did no better between like cases than predicting no change. Against 8 measured barriers for electrons, in stacks with oxidised interfaces, HSE06 was 0.80 eV off on average (25% of their size), mostly too low. That failed our check, as it did no better between like cases than predicting no change. A defect's shift of the barrier had the measured sign in 9 of 9 cases in HSE06, as a median over sites, though 7 of those medians were under 0.1 eV. No formation energy or size of a shift was checked. Where this model's barriers differ from a real gate's, a defect inside the oxide can take another charge there, and its energy differs by about its charge times that. In r²SCAN, doubling the cell's area (at one k-point) lowered the formation energies of charged defects inside the oxide by 0.07 to 0.21 eV in HfO₂ (four cases, averaging 3.5% of their mean size) and by 0.4 to 0.5 eV in SiO₂ (three, 23%). It moved two in amorphous Al₂O₃ by −0.1 and +0.7 eV, the second of which had rebuilt the small cell's glass, and two at an interface by up to 0.06 eV. A harder search, from other random starts, agreed within 0.02 eV in 22 of 23 sampled cases, and lowered one O vacancy in a glass by 1.4 eV (23%). Both used only PET-MAD. Further starts from another learned potential lowered 5 of 50 cases by over 0.1 eV, by a median of 0.4 eV (19%) and up to 4.8, and the method says whether this case had those. No search annealed, so a lower form can still be missed, above all in a glass.", "notes": ["The barrier's shift is this form's, and not the defect's in general. In r²SCAN another form is 0.05 eV higher, and at this cell's density shifts it by −0.40 eV instead of −0.15.", "With a free spin HSE06 makes a false magnet of this electrode (0.30 μB on its average atom), so its values here have no spin."], "conventions": "A formation energy exchanges atoms with hcp Ti and fcc Al. A solid element has its r²SCAN structure and no spin, and a hybrid's energy for a metal is a doubtful zero. Edges and peaks count from the Fermi level, and the near atoms' places from the defect, with z rising through the oxide from interface 1 to 2. The barrier runs from the Fermi level to the oxide's conduction edge. The bands' shift fades towards a far electrode because the two are shorted. The barrier's shift follows that of the bands back to the nearer interface, and a positive one raises the electrode's effective work function. A peak is one in the density of Kohn–Sham states on the oxide's atoms near the defect, between −5 and +2.8 eV, and isn't a charge transition level. An orbital of both spins that lay wholly on those atoms would count as two states.", "the_site_in_the_clean_stack_in_r²SCAN": [{"atom": "Al153", "bonds_angstrom": ["O 1.76", "O 1.85", "O 1.89", "Ru 2.59", "Ru 2.91"], "bader_charge": 2.27}], "formation_energy_eV": {"HSE06": 0.07, "LAK": 0.12, "r²SCAN": 0.12, "PBEsol": 0.11}, "shift_of_that_barrier_eV": {"HSE06": -0.18, "LAK": -0.15, "r²SCAN": -0.15, "PBEsol": -0.15}, "agreement_of_the_functionals": {"formation_energy": "the same sign in all, with a spread of 0.05 eV", "shift_of_the_barrier": "the same sign in all, with a spread of 0.03 eV, or 19% of its mean size"}, "relaxed_structure": {"r²SCAN": {"bonds_angstrom": {"Ti216": {"O149": 1.84, "O106": 1.97, "O166": 2.01, "Ru74": 2.51, "Ru73": 2.81, "Ru70": 3.09}}, "largest_move_of_a_host_atom_angstrom": {"within 5 Å": 0.1, "beyond": 0.04}, "near_atoms_angstrom": {"Ti216": [0.0, 0.0, 0.0], "O149": [-0.65, 0.57], "O106": [-1.32, -1.12, 0.95], "O166": [1.25, -0.48, 1.5], "Ru74": [-0.49, -0.98, -2.25], "Ru73": [0.3, 1.6, -2.29], "Al211": [-0.8, -2.81, 0.66], "Ru70": [2.1, -0.32, -2.24], "Al126": [0.85, 0.34, 3.06], "Al136": [-2.21, -0.38, 2.31], "O128": [1.02, -3.04, 0.43], "Al79": [2.03, 1.54], "Al209": [0.34, 3.05, 1.29], "O97": [1.06, 2.01, 2.58], "Ru62": [-2.41, 0.97, -2.26], "Al160": [-2.33, 2.48, 0.95], "O185": [-0.86, -0.03, 3.52]}}}, "other_minima_without_the_electronic_search": {"r²SCAN": [{"eV_higher": 0.05, "bonded_to": "three O and three Ru"}, {"eV_higher": 0.59, "bonded_to": "three O and two Ru"}]}, "electrons": {"HSE06": {"those_edges_as_the_layer_of_defects_shifts_them_eV": {"valence": -3.14, "conduction": 2.3}, "peaks_that_it_adds_in_that_gap": [{"eV": -0.48, "state": "filled", "states_on_the_near_atoms": 0.4, "mostly_on": ["Ti216"]}, {"eV": 2.17, "state": "empty", "states_on_the_near_atoms": 3.9, "mostly_on": ["Ti216"]}], "bader_electrons_gained_by_the_electrode": 0.13, "bader_charges": {"Ti216": 1.95, "O149": -1.47, "O106": -1.61, "O166": -1.61, "Ru74": -0.38, "Ru73": -0.12, "Ru70": -0.18}, "their_changes_from_the_clean_stack": {"O149": 0.24, "O106": 0.14, "O166": 0.12, "Ru74": 0.19, "Ru73": -0.07, "Ru70": -0.1}, "shift_of_the_oxide's_bands_eV_by_distance_from_that_interface": {"5 Å": -0.12, "8 Å": -0.11, "10 Å": -0.08, "13 Å": -0.06, "15 Å": -0.03}}, "LAK": {"those_edges_as_the_layer_of_defects_shifts_them_eV": {"valence": -2.53, "conduction": 1.95}, "peaks_that_it_adds_in_that_gap": [{"eV": 1.64, "state": "empty", "states_on_the_near_atoms": 3.8, "mostly_on": ["Ti216"]}], "bader_electrons_gained_by_the_electrode": 0.11, "bader_charges": {"Ti216": 1.93, "O149": -1.48, "O106": -1.61, "Ru74": -0.39, "Ru73": -0.12, "Ru70": -0.17}, "their_changes_from_the_clean_stack": {"O149": 0.24, "O106": 0.14, "O166": 0.12, "Ru74": 0.22, "Ru73": -0.08, "Ru70": -0.1}, "spin_on_the_near_atoms_muB": 0.01, "shift_of_the_oxide's_bands_eV_by_distance_from_that_interface": {"5 Å": -0.1, "8 Å": -0.09, "10 Å": -0.07, "13 Å": -0.06, "15 Å": -0.03}}, "r²SCAN": {"those_edges_as_the_layer_of_defects_shifts_them_eV": {"conduction": 1.96}, "peaks_that_it_adds_in_that_gap": [{"state": "empty", "states_on_the_near_atoms": 3.8, "mostly_on": ["Ti216"]}], "bader_electrons_gained_by_the_electrode": 0.09, "bader_charges": {"Ti216": 1.88, "O149": -1.46, "O106": -1.6, "O166": -1.61, "Ru74": -0.37, "Ru73": -0.11, "Ru70": -0.18}, "their_changes_from_the_clean_stack": {"O149": 0.25, "O106": 0.15, "O166": 0.13, "Ru74": 0.21, "Ru73": -0.07, "Ru70": -0.1}, "spin_on_the_near_atoms_muB": 0.0, "shift_of_the_oxide's_bands_eV_by_distance_from_that_interface": {"5 Å": -0.1, "8 Å": -0.09, "10 Å": -0.07, "13 Å": -0.05, "15 Å": -0.03}}, "PBEsol": {"oxide_edges_nearest_the_defect_in_the_clean_stack_eV": {"valence": -2.0}, "those_edges_as_the_layer_of_defects_shifts_them_eV": {"valence": -2.1, "conduction": 1.52}, "peaks_that_it_adds_in_that_gap": [{"eV": 1.44, "state": "empty", "states_on_the_near_atoms": 3.4, "mostly_on": ["Ti216"]}], "bader_electrons_gained_by_the_electrode": 0.09, "bader_charges": {"Ti216": 1.78, "O149": -1.41, "O106": -1.56, "O166": -1.57, "Ru74": -0.35, "Ru73": -0.1, "Ru70": -0.16}, "their_changes_from_the_clean_stack": {"O149": 0.26, "O106": 0.16, "O166": 0.14, "Ru74": 0.16, "Ru73": -0.06, "Ru70": -0.09}, "spin_on_the_near_atoms_muB": 0.0, "shift_of_the_oxide's_bands_eV_by_distance_from_that_interface": {"5 Å": -0.1, "8 Å": -0.1, "10 Å": -0.07, "13 Å": -0.05, "15 Å": -0.03}}}, "run_times": ["search of the defect's forms with the learned potential PET-MAD (215 atoms): 221 s on 16 vCPUs (AMD EPYC).", "relaxation with r²SCAN, 5 runs (215 atoms): 51 to 418 s each on 16 vCPUs (AMD EPYC, AMD EPYC 9755, Intel Xeon).", "single point with r²SCAN, 4 runs (215 atoms): 230 to 639 s each on 16 vCPUs (AMD EPYC).", "relaxations with a learned potential, and not DFT (215 atoms): 12 s on one shared H100.", "single point with HSE06 (215 atoms): 897 s on one H200.", "single point with HSE06 (215 atoms): 46 s on one H100.", "single point with HSE06 (215 atoms): 1,502 s on 32 vCPUs (AMD EPYC).", "single point with LAK, 2 runs (215 atoms): 1,353 to 3,339 s each on 16 vCPUs (AMD EPYC, Intel Xeon).", "single point with PBEsol, 2 runs (215 atoms): 260 to 645 s each on 16 vCPUs (AMD EPYC, Intel Xeon)."]}